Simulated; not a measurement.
{"formula": "WMo3Se2S6", "space_group": "P-6m2", "property": "electronic permittivity and Born charges", "method": {"name": "HSE06 perturbation theory, with the ions held, on the structure from r²SCAN+rVV10", "program": "dft", "known_error": "In our tests of HSE06 on 19 crystals without moments, the electronic permittivity was typically 2% from the measured one, and at worst 35% too low."}, "notes": ["The indices and the reflectance, at normal incidence, hold well below the gap and above the vibrations, and the polarisability is by Clausius and Mossotti's relation. A single permittivity is a mean over directions, and the single index and the reflectance follow from the mean electronic permittivity. The principal indices are listed lowest first, and the birefringence is their spread.", "Tensors have x along a and y in the plane of a and b, and a Born tensor is that of the atom at its site's listed position, with a row for each direction of the field. An element's sites are numbered in the structure's order.", "The structure's stability wasn't tested in HSE06.", "The values leave out spin–orbit coupling."], "caution": "Some of these results are doubtful; see the notes after them.", "values": {"electronic_permittivity": 11.4, "refractive_index": 3.38, "principal_refractive_indices": [2.372, 3.787, 3.787], "birefringence": 1.414, "reflectance_below_the_gap": 0.295, "electronic_polarisability_Å3_per_formula_unit": 41.6, "electronic_permittivity_tensor": [[14.3, 0, 0], [0, 14.3, 0], [0, 0, 5.63]], "born_charges_e": [{"site": "W", "mean": -0.45, "tensor": [[-0.49, 0, 0], [0, -0.49, 0], [0, 0, -0.36]]}, {"site": "Mo1", "mean": -1.45, "tensor": [[-1.89, 0, 0], [0, -1.89, 0], [0, 0, -0.57]]}, {"site": "Mo2", "mean": -0.82, "tensor": [[-0.97, 0, 0], [0, -0.97, 0], [0, 0, -0.51]]}, {"site": "Se", "mean": 0.71, "tensor": [[0.94, 0, 0], [0, 0.94, 0], [0, 0, 0.26]]}, {"site": "S1", "mean": 0.41, "tensor": [[0.49, 0, 0], [0, 0.49, 0], [0, 0, 0.26]]}, {"site": "S2", "mean": 0.42, "tensor": [[0.48, 0, 0], [0, 0.48, 0], [0, 0, 0.29]]}, {"site": "S3", "mean": 0.22, "tensor": [[0.25, 0, 0], [0, 0.25, 0], [0, 0, 0.17]]}]}, "structure": {"cell": {"a": 3.203, "c": 25.239}, "sites": [["W", "1a", 0, 0, 0], ["Mo", "1b", 0, 0, 0.5], ["Mo", "2h", "1/3", "2/3", 0.2459], ["Se", "2h", "1/3", "2/3", 0.4329], ["S", "2g", 0, 0, 0.1846], ["S", "2g", 0, 0, 0.3072], ["S", "2h", "1/3", "2/3", 0.0615]], "relaxed_in": "r²SCAN+rVV10", "starting_structure": "a calculated one from the Alexandria database"}, "ground_state": {"method": "r²SCAN+rVV10", "program": "dft", "energy_above_hull_meV_per_atom": 10, "magnetic_order": "none"}, "notes_on_the_results": {"notes": ["Those differ slightly, which adds to the error of any difference between the runs, and can by itself fail a check.", "The field's k-mesh was a little too coarse. So HSE06's response is corrected by two thirds of the change that r²SCAN shows from that mesh to a converged one, since HSE06's electronic permittivity changed by about that share in our tests. Uncorrected, the mean electronic permittivity is 11.33.", "Where the gap without exact exchange is narrow or closed, as it is here, HSE06's electronic permittivity can be far off.", "The remaining notes are on the crystal's structure and ground state.", "The crystal's relaxation began in space group P3m1 with 12 atoms in the primitive cell, and ended within 0.03 Å of the higher symmetry of space group P-6m2.", "At its size, the gap in r²SCAN+rVV10 is typically 20 to 40% too narrow, by our tests, and can be under half the real one."]}, "run_times": {"this_property": ["HSE06 single point (12 atoms, 49 k-points): 23 s on 16 vCPUs (AMD EPYC).", "HSE06 DFPT permittivity and Born charges with their ground state (12 atoms, 49 k-points): 6.1 min on 32 vCPUs (AMD EPYC).", "r²SCAN DFPT permittivity and Born charges with their ground state (12 atoms, 49 k-points): 2.0 min on 4 vCPUs (AMD EPYC).", "r²SCAN DFPT permittivity and Born charges with their ground state (12 atoms, 200 k-points, further k-points of its own for the field's response): 38 s on 16 vCPUs (AMD EPYC).", "Together these used 3.7 vCPU-hours."]}}